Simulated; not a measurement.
{"formula": "CsDyCdSe3", "space_group": "Cmcm", "property": "relaxed structure and ground state", "method": {"name": "r²SCAN", "program": "VASP 6.6.1", "in_general": "The crystal is relaxed with density functional theory in VASP, a plane-wave PAW code, using r²SCAN, a meta-GGA functional, with spin. DFT starts from a learned potential's guess (PET-MAD or PET-OMat) where that lies near the starting structure, and from the starting structure too where the guess goes far. A few collinear magnetic orders are tried wherever a moment survives, and the relaxation keeps the starting symmetry unless such an order lowers it. All this is at 0 K, for perfectly ordered crystals, without zero-point energy, spin–orbit coupling, a Hubbard U or long-range dispersion forces. VASP gives the energies, forces and stresses, and our own optimiser moves the atoms and the cell, with the stress corrected for the finite cutoff.", "caveats": ["Holding 4f in the core leaves false steps in formation energy. Beyond La's own error against measurement, our sesquioxides in plain r²SCAN are bound too weakly by 0.4 eV for each Pr, 0.2 for Nd and 0.1 for Sm, Gd or Lu, and too strongly by 0.1 for Tb to Er and 0.25 for Tm.", "The steps are smaller in halides and alloys. The energy above competing phases mostly cancels these steps. A frozen 4f shell overstates the lanthanides' contraction. In our r²SCAN tests against measured cells, insulators' volumes were typically 2% too large with Pr or Nd and 1 to 2% too small with Dy to Tm, against 0.5% too large with Y, La or Lu.", "Our PAW files hold the 4f electrons of Dy in the core, as those of a trivalent ion, so its 4f moments and levels are left out unless a method treats that shell by name."]}, "notes": ["Dy is calculated as trivalent, with its 4f electrons held in the core, so their moment and levels are left out.", "Holding 4f in the core leaves false steps in formation energy. Beyond La's own error against measurement, our sesquioxides in plain r²SCAN are bound too weakly by 0.4 eV for each Pr, 0.2 for Nd and 0.1 for Sm, Gd or Lu, and too strongly by 0.1 for Tb to Er and 0.25 for Tm. The steps are smaller in halides and alloys. The energy above competing phases mostly cancels these steps. A frozen 4f shell overstates the lanthanides' contraction. In our r²SCAN tests against measured cells, insulators' volumes were typically 2% too large with Pr or Nd and 1 to 2% too small with Dy to Tm, against 0.5% too large with Y, La or Lu."], "values": {"volume_Å3_per_atom": 31.97, "density_g_per_cm3": 5.58, "band_gap_eV": 2.67, "least_direct_gap_eV": 2.67, "magnetic_order_without_4f_moments": "none"}, "structure": {"cell": {"a": 4.271, "b": 16.122, "c": 11.143}, "sites": [["Cs", "4c", 0, 0.2572, 0.25], ["Dy", "4a", 0, 0, 0], ["Cd", "4c", 0, 0.5417, 0.25], ["Se", "4c", 0, 0.9416, 0.25], ["Se", "8f", 0, 0.3819, 0.5452]], "relaxed_in": "r²SCAN", "starting_structure": "a measured one from the Crystallography Open Database", "before_relaxation": {"space_group": "Cmcm", "cell": {"a": 4.242, "b": 15.827, "c": 11.083}, "sites": [["Cs", "4c", 0, 0.2574, 0.25], ["Dy", "4a", 0, 0, 0], ["Cd", "4c", 0, 0.5417, 0.25], ["Se", "4c", 0, 0.9402, 0.25], ["Se", "8f", 0, 0.3798, 0.5453]]}}, "measured": ["Measured at 153 K: a = 4.242 Å, b = 15.827 Å and c = 11.083 Å (Mitchell et al., Inorganic Chemistry, 2003; COD 4313794). The relaxed volume is 3.1% larger. In the measured cell, the relaxed fractional coordinates put every atom within 0.04 Å of its measured place."], "notes_on_the_results": {"notes": ["Relaxed CsDyCdSe₃: space group Cmcm, 12 atoms in the primitive cell, 31.97 Å³ per atom, 5.58 g/cm³", "Neighbours: Cs has 8 Se (2 at 3.66 and 6 at 3.85 Å). Dy has 6 Se (4 at 2.90 and 2 at 2.94 Å) [DySe₆ octahedron, angles 85 to 95°]. Cd has 4 Se (2 at 2.59 and 2 at 2.68 Å) [CdSe₄ tetrahedron, angles 106 to 123°]. Se1 has 2 Cd at 2.68 Å, 2 Dy at 2.94 Å and 2 Cs at 3.66 Å. Se2 has 1 Cd at 2.59 Å, 2 Dy at 2.90 Å and 3 Cs at 3.85 Å. The shortest Dy–Cd distance is 3.57 Å.", "Formation energy: −1.611 eV per atom, from bcc Cs (space group Im-3m), hcp Dy (space group P6_3/mmc), hcp Cd (space group P6_3/mmc) and trigonal Se (space group P3_121).", "Magnetism: no moments survive from a start with parallel spins. Dy's 4f moment is left out, since its 4f electrons are held in the core.", "Band gap (r²SCAN): 2.67 eV, direct, at Γ."]}, "run_times": {"this_calculation": ["VASP, r²SCAN single point, 2 runs (12 atoms): 4.4 min (20 k-points, spin-polarised, light settings) and 6.8 min (81 k-points) on 4 vCPUs.", "The learned potential PET-OMat, finite-difference Hessian to precondition DFT's relaxation (12 atoms): 10 s on 4 vCPUs (Intel Xeon).", "VASP, r²SCAN relaxation (12 atoms, 20 k-points, 3 steps): 2.4 min on 16 vCPUs (Intel Xeon).", "VASP, r²SCAN single point with band energies (12 atoms, 24 k-points, bands at 53 k-points): 13 min on 4 vCPUs (Intel Xeon).", "Together these used 2.3 vCPU-hours."]}}